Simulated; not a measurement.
{"formula": "SrZn2Sn2", "space_group": "P2_1/m", "property": "Raman spectrum", "method": {"name": "harmonic modes at Γ, from force constants by perturbation theory in r²SCAN", "program": "The DFT code, with our own scripts for the modes and their symmetries", "known_error": "In our tests on 8 metals, half of 23 measured Raman lines were met within 2.1%, but three were 13 to 15% off."}, "notes": ["The lines' areas aren't calculated.", "The k-points can move a metal's low modes far: in our tests a denser mesh raised one by half in one metal, and made a large imaginary one real in another.", "Wavevectors q are in the reciprocal axes of the conventional cell.", "The values leave out spin–orbit coupling."], "caution": "Some of these results are doubtful; see the notes after them.", "structure": {"cell": {"a": 4.684, "b": 4.593, "c": 11.295, "beta": 90.91}, "sites": [["Sr", "2e", 0.2346, 0.25, 0.2456], ["Zn", "2e", 0.2486, 0.25, 0.6377], ["Zn", "2e", 0.7874, 0.25, 0.9987], ["Sn", "2e", 0.2871, 0.25, 0.8697], ["Sn", "2e", 0.7458, 0.25, 0.5017]], "relaxed_in": "r²SCAN", "starting_structure": "a calculated one from the Materials Project"}, "values": {"lines_allowed_by_symmetry": 15, "strongest_line_cm-1": null, "strongest_line_percent_of_area": null, "strongest_line_efficiency_1e-9_per_cm_per_sr": null, "total_efficiency_1e-9_per_cm_per_sr": null, "lines": [{"frequency_cm-1": 14, "symmetry": "Bg", "kinetic_energy_and_motion": "Sn 64%, Zn 28%"}, {"frequency_cm-1": 43, "symmetry": "Ag", "kinetic_energy_and_motion": "Sn 53%, Zn 28%, Sr 19%"}, {"frequency_cm-1": 46, "symmetry": "Bg", "kinetic_energy_and_motion": "Zn 53%, Sn 42%"}, {"frequency_cm-1": 59, "symmetry": "Ag", "kinetic_energy_and_motion": "Zn 58%, Sn 37%"}, {"frequency_cm-1": 86, "symmetry": "Ag", "kinetic_energy_and_motion": "Sr 88%"}, {"frequency_cm-1": 88, "symmetry": "Bg", "kinetic_energy_and_motion": "Sr 81%"}, {"frequency_cm-1": 90, "symmetry": "Ag", "kinetic_energy_and_motion": "Sr 79%"}, {"frequency_cm-1": 105, "symmetry": "Ag", "kinetic_energy_and_motion": "Sn 98%"}, {"frequency_cm-1": 117, "symmetry": "Ag", "kinetic_energy_and_motion": "Zn 91%"}, {"frequency_cm-1": 120, "symmetry": "Ag", "kinetic_energy_and_motion": "Sn 59%, Zn 39%"}, {"frequency_cm-1": 147, "symmetry": "Ag", "kinetic_energy_and_motion": "Sn 55%, Zn 43%"}, {"frequency_cm-1": 149, "symmetry": "Bg", "kinetic_energy_and_motion": "Sn 50%, Zn 48%"}, {"frequency_cm-1": 159, "symmetry": "Bg", "kinetic_energy_and_motion": "Zn 60%, Sn 35%"}, {"frequency_cm-1": 164, "symmetry": "Ag", "kinetic_energy_and_motion": "Zn 57%, Sn 39%"}, {"frequency_cm-1": 201, "symmetry": "Ag", "kinetic_energy_and_motion": "Zn 68%, Sn 32%"}], "optical_modes_by_where_symmetry_allows_them": {"Raman": "10Ag + 5Bg", "infrared": "4Au + 8Bu"}}, "ground_state": {"method": "r²SCAN", "program": "dft", "energy_above_hull_meV_per_atom": 0, "magnetic_order": "none"}, "notes_on_the_results": {"notes": ["In r²SCAN the crystal has no gap, so any laser would be in resonance.", "The lowest frequency is too near zero to tell whether the crystal would distort, since for such a vibration a real one under 20 cm⁻¹ can't be told from an imaginary one.", "Its harmonic spectrum, by frozen waves, has a mode of 15i cm⁻¹ at q = (0, 0, 1/2), so the crystal may distort at 0 K, and all of this is for the undistorted structure."]}, "run_times": {"this_property": ["r²SCAN DFPT Γ-point phonons with their ground state (10 atoms, 384 k-points): 16 min on 16 vCPUs (AMD EPYC)."]}}